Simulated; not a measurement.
{"formula": "BaTm2Se4", "space_group": "Pnma", "property": "refractive index and optical absorption", "method": {"name": "r²SCAN+rVV10 by independent particles, moved to HSE06's gap, without excitons, local fields, phonons or spin–orbit coupling", "program": "our DFT code", "known_error": "We have no test with 4f electrons held in the core, and in our tests on 54 other crystals with direct gaps over 1.2 eV, it missed the refractive index measured below the gap by 3% on average."}, "notes": ["The 4f electrons of Tm are held in the core, so every transition from or to them is missing, and the real crystal can absorb light below these onsets.", "The onsets share the error of HSE06's gap. In our tests on six semiconductors with 4f electrons in the core, HSE06's gap was narrower than the measured one, mostly an edge of absorption, by 0.35 eV on average and by up to 0.6.", "The remaining notes are on the crystal's structure and ground state.", "Tm is calculated as trivalent, with its 4f electrons held in the core, so their moment and levels are left out. Its PAW file is pslibrary's, regenerated with an added f projector that was set by agreement with VASP.", "Tm's empty 4f level may really lie below the conduction band, and narrow the gap.", "The gap in r²SCAN+rVV10 is typically 20 to 30% too narrow, by our tests."], "structure": {"cell": {"a": 12.638, "b": 4.119, "c": 14.912}, "sites": [["Ba", "4c", 0.2402, 0.25, 0.1654], ["Tm", "4c", 0.0628, 0.25, 0.3914], ["Tm", "4c", 0.0795, 0.25, 0.9007], ["Se", "4c", 0.0854, 0.25, 0.5763], ["Se", "4c", 0.2942, 0.25, 0.841], ["Se", "4c", 0.3755, 0.25, 0.525], ["Se", "4c", 0.4752, 0.25, 0.2833]], "relaxed_in": "r²SCAN+rVV10", "starting_structure": "a measured one from the Crystallography Open Database"}, "values": {"refractive_index_at_long_wavelengths": 2.48, "electronic_permittivity": 6.16, "refractive_index_at_589_nm": 2.65, "refractive_index_at_589_nm_by_polarisation": {"along a": 2.61, "along b": 2.68, "along c": 2.66}, "birefringence_at_long_wavelengths": 0.052, "birefringence_at_589_nm": 0.073, "abbe_number": null, "onset_of_direct_absorption_at_1_per_μm_eV": 2.97, "onset_above_band_gap_eV": 0.87, "onset_of_direct_absorption_at_10_per_μm_eV": 3.6, "direct_absorption_at_589_nm_per_μm": 0, "efficiency_of_an_ideal_solar_cell_0.5_μm_thick_by_direct_absorption_percent": 5.4}, "ground_state": {"method": "r²SCAN+rVV10", "program": "our DFT code", "energy_above_hull_meV_per_atom": 0, "magnetic_order_without_4f_moments": "none"}, "notes_on_the_results": {"notes": ["Every transition is moved up by 0.42 eV, which makes the least direct gap 2.10 eV, as in HSE06. That is also its band gap.", "The transition across r²SCAN+rVV10's least direct gap, at Γ, is forbidden or nearly so: its Kane energy 2|p|²/m is under 0.01 eV. The first transition at that point whose mean Kane energy is 1 eV or more lies 1.24 eV higher.", "Direct absorption that is under 1 per μm, but can still matter in a thick piece, begins at the least direct gap of 2.10 eV.", "Some polarisation reaches 1 per μm at 2.80 eV, and at 3.06 eV all of them do, a spread of 0.26 eV. By axis, it is first reached at 2.98 eV along a, 3.06 eV along b and 2.80 eV along c.", "Up to 9 eV, the mean ε₂, smoothed by 0.1 eV, has peaks of 9.8 at 4.4 eV and 8.3 at 6.8 eV.", "The mean index rises by 0.1556 from 656 to 486 nm, for an Abbe number of 10.6, which doesn't count, since the crystal absorbs at or near those wavelengths.", "Sunlight (AM1.5G) offers 12.6 mA/cm² above the band gap of 2.10 eV, of which a film 500 nm thick on a mirror, with no reflection at its front, absorbs 3.4. With only the radiative loss of a perfect absorber with that gap, a film's efficiency would be 5.4%."]}, "run_times": {"this_property": ["Our DFT code, HSE06 single point with band energies (28 atoms, 12 k-points, bands at 2 k-points): 3.5 min on 32 vCPUs (AMD EPYC).", "Our DFT code, r²SCAN+rVV10 single point with independent-particle optics (28 atoms, 24 k-points, 390 bands, k·p interpolation between the k-points): 1.7 min on 16 vCPUs (AMD EPYC).", "Our DFT code, r²SCAN+rVV10 single point with independent-particle optics (28 atoms, 24 k-points, 1 k-point for the optics, 111 empty bands): 50 s on 16 vCPUs (AMD EPYC).", "Together these used 2.5 vCPU-hours."]}}